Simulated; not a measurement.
{"formula": "Mg3IrSi3", "space_group": "C2/m", "property": "orbital make-up of the electronic states", "method": {"name": "r²SCAN, with Löwdin's projections of the states", "program": "our DFT code", "known_error": "In our tests on 61 crystals, our DFT code and VASP agreed within 0.05 eV on a centre and 1 point on a share nine times in ten, but another choice of orbitals often changes a share by 10 to 60% of itself, and typically moves a centre by 0.1 eV, or by 0.3 for an early metal's d and 0.7 for a metal's p."}, "notes": ["Our DFT code projects the states on free atoms' orbitals, made orthogonal by Löwdin's method, and our own script averages over energy, so counts and shares are approximate.", "A shell's centre is the mean energy of the middle 80% of its filled states, over all its element's atoms, and its marks are the means around their 10% and 90% points. Its count includes its share of the bonds, so a formally empty shell has one too.", "Energies are from the Fermi level, and states are counted down to −12 eV, or −17 for Si 3p. A shell may have gaps between its marks, so its centre is a mean and needn't be a level. Weight in a distant band can pull a mark far out, and the centre too.", "Densities of states are of both spins, and are converged to about 5%, except beside narrow peaks and in dips. Those at the Fermi level are averaged over about 0.1 eV, so beside a steep edge they take in its tail.", "The rest of the states lies in shells that aren't named, such as most elements' outer s, or in no orbital, as between the atoms. Most metals' empty p shells aren't projected on, so their neighbours' counts and shares take in part of that weight.", "These states are calculated without spin–orbit coupling, which would split Ir 5d."], "values": {"filled_shells": {"Ir 5d": {"electrons_per_atom": 8.4, "centre_eV": -3.49, "lower_mark_eV": -5.8, "upper_mark_eV": -1.4}, "Si 3p": {"electrons_per_atom": 3.5, "centre_eV": -3.81, "lower_mark_eV": -7.4, "upper_mark_eV": -1.0}}, "states_at_the_fermi_level_per_eV_per_atom": 0.27, "mean_states_per_eV_per_atom_in_ranges_from_the_fermi_level": {"−1.5 to 0 eV": 0.33, "−0.3 to 0 eV": 0.27, "0 to 0.3 eV": 0.24, "0 to 1.5 eV": 0.31}, "shares_at_the_fermi_level_percent": {"Si 3p": 52, "Ir 5d": 20, "the rest": 27}, "states_at_the_fermi_level_per_eV_per_atom_of_its_element": {"Ir 5d": 0.38, "Si 3p": 0.33}}, "structure": {"cell": {"a": 9.593, "b": 4.049, "c": 13.198, "beta": 108.74}, "sites": [["Mg", "4i", 0.0259, 0, 0.3786], ["Mg", "4i", 0.1045, 0, 0.9153], ["Mg", "4i", 0.2509, 0, 0.2388], ["Ir", "4i", 0.2557, 0, 0.6091], ["Si", "4i", 0.3667, 0, 0.4645], ["Si", "4i", 0.3923, 0, 0.9251], ["Si", "4i", 0.4635, 0, 0.7686]], "relaxed_in": "r²SCAN", "starting_structure": "a calculated one from the Alexandria database"}, "ground_state": {"method": "r²SCAN", "program": "our DFT code", "energy_above_hull_meV_per_atom": 48, "magnetic_order": "none"}, "notes_on_the_results": {"notes": ["Within 1.5 eV of the Fermi level the density of states, per eV and atom and averaged over about 0.1 eV, is highest (0.50) at the lower end of that range. Within 1.5 eV of the Fermi level it is lowest (0.20) at +0.30 eV."]}, "run_times": {"this_property": ["Our DFT code, r²SCAN single point with density of states (14 atoms, 10×10×10 k-mesh, 18×18×18 k-mesh for the density of states): 1.9 min on 16 vCPUs (AMD EPYC)."]}}